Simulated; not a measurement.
{"formula": "RbPb2Br5", "space_group": "I4/mcm", "property": "an insulator's quasiparticle gap, as photoemission measures it", "method": {"name": "G₀W₀, starting from the crystal as relaxed in r²SCAN+rVV10", "program": "dft", "settings": {"start": "PBE"}, "as_run": ["G₀W₀ from PBE, by the DFT code, on the structure that r²SCAN+rVV10 relaxed in the DFT code, with the screening's full dependence on frequency and without spin–orbit coupling or phonons."], "by_quantity": ["band gap, least direct gap: G₀W₀ from PBE"], "in_general": "One step of many-body perturbation theory corrects a starting functional's band edges for screened exchange and correlation. Excitons, phonons and spin–orbit coupling, which usually lower absorption edges, are left out. Started from r²SCAN it averaged 0.1 eV above 24 simple solids' measured gaps, and started from HSE06 0.3, scattering by 0.2. From r²SCAN, shallow filled d levels left gaps too narrow, by 1.4 eV in CuCl and 0.5 in ZnO, probably partly because our basis is incomplete. The DFT code calculates the quasiparticle levels. Our own scripts extrapolate them in plane waves and k-points, interpolate the corrections onto the crystal's denser bands, and for heavy atoms may estimate spin–orbit coupling from its effect in r²SCAN.", "caveats": ["One step of GW depends on its start. From PBE it usually leaves gaps too narrow, most with shallow filled d levels, or where it more than doubles PBE's gap."]}, "notes": ["G₀W₀ from PBE, by the DFT code, on the structure that r²SCAN+rVV10 relaxed in the DFT code, with the screening's full dependence on frequency and without spin–orbit coupling or phonons."], "structure": {"cell": {"a": 8.394, "c": 14.41}, "sites": [["Rb", "4a", 0, 0, 0.25], ["Pb", "8h", 0.1633, 0.6633, 0], ["Br", "4c", 0, 0, 0], ["Br", "16l", 0.1549, 0.6549, 0.3629]], "relaxed_in": "r²SCAN+rVV10", "starting_structure": "a measured one from the Crystallography Open Database"}, "values": {"band_gap_by_G₀W₀_from_PBE_in_eV": 4.52, "least_direct_gap_by_G₀W₀_from_PBE_in_eV": 4.66, "excess_of_the_least_direct_gap_over_the_band_gap_by_G₀W₀_from_PBE_in_eV": 0.14}, "notes_on_the_results": {"notes": ["Band gap by G₀W₀: 4.52 eV, indirect, from a point near k = (0.56, 0, 0.03) to the zone-boundary point k = (0, 0, 1). The least direct gap is 4.66 eV, at the zone-boundary point k = (0, 0, 1). Here k is in the reciprocal axes of the conventional cell.", "In PBE, G₀W₀'s two edge states lie 2.98 eV apart. With bare exact exchange in place of PBE's exchange and correlation they would lie 9.6 eV apart, so screening takes back 5.1 eV. The quasiparticles' weights Z are 0.76 at the top and 0.80 at the bottom.", "Convergence: 16 k-points, with the screening and the empty bands cut off at 100 eV, give an unconverged 4.22 eV. Extrapolating the mesh, from 8 and 16 points, changes that by −0.02 eV. Extrapolating the basis, by runs with harder PAW files and cutoffs of up to 260 eV on a coarser mesh, and by a remainder that is fitted to higher cutoffs in small cells, changes it by +0.32 eV. The numerical error is about ±0.08 eV, mostly from the basis.", "Spin–orbit coupling narrows r²SCAN's gap by 0.61 eV."], "on_the_method": {"caveats": ["The numerical error is about ±0.08 eV, mostly from the basis."], "uncertainty_of_the_calculation": {"band gap": "0.08 eV"}}}, "run_times": {"this_calculation": ["G₀W₀@PBE quasiparticle energies with their ground state, 3 runs (16 atoms): from 55 s (1 k-point, 1,225 bands, 100 eV screening cutoff) to 7.2 min (2×2×2 k-mesh, 1,225 bands, 100 eV screening cutoff) on 4 vCPUs (AMD EPYC), summing to 12 min.", "G₀W₀@PBE quasiparticle energies with their ground state, 2 runs (16 atoms): 4.3 min (1 k-point, 2,581 bands, 165 eV screening cutoff) and 6.0 min (16 k-points, 1,225 bands, 100 eV screening cutoff) on 16 vCPUs.", "G₀W₀@PBE quasiparticle energies with their ground state (16 atoms, 1 k-point, 4,970 bands, 260 eV screening cutoff): 4.9 min on 60 vCPUs (AMD EPYC).", "r²SCAN+rVV10 single point with band energies (16 atoms, 16 k-points, bands at 2 k-points): 9 s on 4 vCPUs (Intel Xeon).", "r²SCAN single point, 2 runs (16 atoms): 7 s (16 k-points) and 13 s (75 k-points) on 4 vCPUs (AMD EPYC).", "r²SCAN single point with band energies, 2 runs (16 atoms, 16 k-points): 7 s (bands at 31 k-points) and 9 s (bands at 38 k-points) on 16 vCPUs (AMD EPYC).", "r²SCAN single point with band energies, 2 runs (16 atoms, 16 k-points): 7 s (bands at 2 k-points) and 17 s (bands at 26 k-points) on 4 vCPUs.", "r²SCAN+SOC single point with band energies (16 atoms, 16 k-points, with a search for the band edges over many further k-points): 23 s on 16 vCPUs (AMD EPYC).", "Together these used 8.7 vCPU-hours."]}}